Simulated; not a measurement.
{"formula": "CdZn3Te4", "space_group": "P-43m", "property": "self-trapping of a carrier as a small polaron", "of": {"carrier": "electron"}, "method": {"name": "r²SCAN+rVV10 supercell at one k-point, searched from several distortions in PBEsol, with the carrier's self-interaction avoided by taking its energy from an orbital of the distorted, neutral cell and its forces from a run with a twentieth of it", "program": "VASP 6.6.1, with our DFT code for the permittivities", "known_error": "In 34 cases in oxides and halides, of which only three were free holes, it agreed with measurement on whether a carrier traps itself."}, "notes": ["A starting distortion around a single atom was calculated for Zn, and for no other element.", "The values leave out spin–orbit coupling.", "The remaining notes are on the crystal's structure and ground state.", "The gap in r²SCAN+rVV10 is typically 20 to 30% too narrow, by our tests.", "With spin–orbit coupling a gap in r²SCAN+rVV10 is usually too narrow, so it needn't be nearer the real one than the gap without."], "values": {"trapping_energy_eV": 0.0}, "structure": {"cell": {"a": 6.192}, "sites": [["Cd", "1a", 0, 0, 0], ["Zn", "3c", 0, 0.5, 0.5], ["Te", "4e", 0.2598, 0.2598, 0.2598]], "relaxed_in": "r²SCAN+rVV10", "starting_structure": "an ordered model of a disordered alloy, made by putting other elements into a structure from the Materials Project or the Crystallography Open Database and relaxing it with the learned potential PET-OMat"}, "ground_state": {"method": "r²SCAN+rVV10", "program": "our DFT code", "energy_above_hull_meV_per_atom": 11, "magnetic_order": "none"}, "notes_on_the_results": {"notes": ["The supercell has 48 atoms, and its images lie 10.7 Å apart. In that cell, at one mean-value k-point, away from Γ, VASP relaxed one starting distortion with PBEsol, in which it never bound the electron, and then that one with r²SCAN+rVV10. In r²SCAN+rVV10, at that k-point, the undistorted cell's lowest empty orbital is 56% on Zn and 41% on Te, counting only what lies within spheres about the atoms, which would miss much of it if it is s-like.", "No self-trapped electron was found. From the likeliest starting structure it spread too far to count as localised in both functionals, even when the forces that it exerts on the atoms were artificially increased. So the trapping energy is given as 0. A large polaron, wider than the cell, isn't ruled out."]}, "run_times": {"this_property": ["Our DFT code, r²SCAN single point, 2 runs (8 atoms): 6 s (54 k-points) and 10 s (256 k-points) on 4 vCPUs (AMD EPYC).", "Our DFT code, r²SCAN single point with band energies, 2 runs (8 atoms, 54 k-points): 9 s (bands at 8 k-points) and 10 s (bands at 19 k-points) on 4 vCPUs (AMD EPYC).", "Our DFT code, r²SCAN DFPT Γ-point phonons, permittivity and Born charges with their ground state (8 atoms, 54 k-points, 6×6×6 k-mesh for the density and further k-points of its own for the field's response): 75 s on 4 vCPUs (AMD EPYC).", "pydefect, finite-size charge corrections: 1 s on 4 vCPUs (AMD EPYC)."]}}